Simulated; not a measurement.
{"formula": "Cu2HgSiTe4", "space_group": "I-42m", "property": "refractive index and optical absorption", "method": {"name": "r²SCAN+rVV10 by independent particles, moved to HSE06's gap, without excitons, local fields, phonons or spin–orbit coupling", "program": "dft", "known_error": "In our tests on 54 crystals with direct gaps over 1.2 eV, it missed the refractive index measured below the gap by 3% on average, while Abbe numbers were about a quarter too high, and absorption near the edge was often only half the measured."}, "notes": ["The onsets share the error of HSE06's gap. In our tests on 80 compounds of Cu or Ag, HSE06 missed the measured gap by 0.35 eV on average, and was usually too narrow.", "The remaining notes are on the crystal's structure and ground state.", "The ground state's two gaps alone don't show whether spin–orbit coupling has inverted the bands.", "r²SCAN+rVV10 puts Cu's and Ag's filled d levels too high, so such a compound's gap is typically 0.6 to 1.1 eV too narrow, and can close.", "With spin–orbit coupling a gap in r²SCAN+rVV10 is usually too narrow, unless the bands are inverted, so it needn't be nearer the real one than the gap without."], "caution": "Some of these results are doubtful; see the notes after them.", "structure": {"cell": {"a": 6.117, "c": 11.78}, "sites": [["Cu", "4d", 0, 0.5, 0.25], ["Hg", "2a", 0, 0, 0], ["Si", "2b", 0, 0, 0.5], ["Te", "8i", 0.2295, 0.2295, 0.3646]], "relaxed_in": "r²SCAN+rVV10", "starting_structure": "a calculated one from the Materials Project"}, "values": {"refractive_index_at_long_wavelengths": 3.42, "electronic_permittivity": 11.7, "refractive_index_at_589_nm": 4.17, "refractive_index_at_589_nm_by_polarisation": {"across c": 4.13, "along c": 4.26}, "birefringence_at_long_wavelengths": 0.011, "birefringence_at_589_nm": 0.13, "abbe_number": null, "onset_of_direct_absorption_at_1_per_μm_eV": 0.93, "onset_above_band_gap_eV": 0.08, "onset_of_direct_absorption_at_10_per_μm_eV": 1.8, "direct_absorption_at_589_nm_per_μm": 23, "efficiency_of_an_ideal_solar_cell_0.5_μm_thick_by_direct_absorption_percent": 26.1}, "ground_state": {"method": "r²SCAN+rVV10", "program": "dft", "energy_above_hull_meV_per_atom": 0, "magnetic_order": "none"}, "notes_on_the_results": {"notes": ["Every transition is moved up by 0.54 eV, which makes the least direct gap 0.88 eV, as in HSE06. The band gap in HSE06 is 0.85 eV, and without phonons nothing is absorbed between the two.", "The transition across r²SCAN+rVV10's least direct gap, at Γ, is allowed: its Kane energy 2|p|²/m is 5.8 eV, as a mean over polarisations (5.7 across c and 6.1 along c). That is summed over the 3 transitions within about 0.03 eV of the lowest.", "The polarisations' onsets lie close together: their spread, from where one reaches 1 per μm to where all do, is 0.01 eV.", "Up to 8 eV, the mean ε₂, smoothed, has peaks of 10 at 2.3 eV, 14 at 3.6 eV and 8.6 at 6.4 eV.", "Light of 589 nm lies above the direct gap, so the index there is the real part of a complex one, which we haven't tested and which can change fast with the wavelength. The mean index doesn't rise from 656 nm to 486, where it is 3.95 and 3.38, so it has no Abbe number.", "Sunlight (AM1.5G) offers 52.4 mA/cm² above the band gap of 0.85 eV, of which a film 500 nm thick on a mirror, with no reflection at its front, absorbs 50.5. With only the radiative loss of a perfect absorber with that gap, a film's efficiency would be 26.1%. That is as uncertain as the absorption near the edge.", "The shift exceeds the gap that it corrects, so the strength of the absorption near the edge is uncertain.", "Spin–orbit coupling, which is left out, narrows the least direct gap by 0.22 eV, and may move the onsets by as much."]}, "run_times": {"this_property": ["HSE06 single point with band energies, 2 runs (8 atoms, 75 k-points): 67 s (bands at 3 k-points) and 76 s (bands at 1 k-point) on 16 vCPUs.", "HSE06 single point (8 atoms, 75 k-points): 36 s on 16 vCPUs (AMD EPYC).", "r²SCAN+rVV10 single point with independent-particle optics, 2 runs (8 atoms, 147 k-points): 22 s (1 k-point for the optics, 11 empty bands) and 1.9 min (40 empty bands) on 4 vCPUs (AMD EPYC).", "Together these used 57 vCPU-minutes."]}}